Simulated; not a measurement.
{"material": "amorphous Hf₃₁Nb₂₅W₂₃Zr₂₁ oxide", "nominal_atomic_percent": {"Hf": 9.24, "Nb": 7.45, "O": 70.19, "W": 6.86, "Zr": 6.26}, "how_its_cells_were_made": "The learned potential PET-MAD-S 1.6 cooled 6 melts of about 101 atoms (starting temperature 3900 to 4400 K) at 86 to 97 K/ps, with its pressure corrected to DFT's, to 45% of their starting temperature, and then to 300 K in a few ps. VASP, in r²SCAN+rVV10 without spin, then relaxed each glass's atoms and volume at 0 K. Springs kept the hot anions from pairing. So fast a quench leaves more disorder than a real glass has, and the composition may really crystallise or unmix.", "cell": "Number 1 of 6. One cell's values scatter about the glass's.", "atoms_in_the_cell": {"Hf": 9, "Nb": 8, "O": 71, "W": 7, "Zr": 6}, "structure": {"method": "A learned potential's quench, last relaxed in r²SCAN+rVV10 by our DFT code.", "cubic_cell_side_angstrom": 11.203, "positions_angstrom": {"Hf": [[3.58, 6.91, 10.41], [6.82, 5.72, 2.3], [4.76, 8.06, 7.47], [2.0, 9.65, 9.25], [9.32, 10.48, 9.49], [10.22, 9.41, 6.83], [9.86, 4.35, 7.18], [11.18, 7.69, 0.39], [8.93, 1.37, 6.17]], "Nb": [[8.06, 3.12, 0.99], [5.5, 1.02, 5.08], [1.58, 4.44, 1.77], [0.01, 2.44, 10.2], [4.48, 4.13, 0.54], [1.57, 7.23, 3.38], [5.45, 0.58, 1.54], [1.58, 6.77, 7.16]], "O": [[9.51, 2.12, 2.01], [5.1, 5.54, 10.67], [1.0, 3.28, 0.43], [7.5, 9.43, 10.46], [6.31, 0.33, 3.54], [3.06, 8.37, 3.4], [10.16, 3.03, 5.73], [8.37, 1.94, 4.27], [2.82, 5.41, 0.44], [3.1, 6.52, 8.39], [11.07, 5.83, 10.61], [0.21, 1.46, 4.22], [0.77, 10.13, 5.73], [0.45, 5.33, 6.92], [9.25, 8.09, 5.55], [8.69, 2.7, 7.71], [4.83, 5.65, 2.26], [5.2, 1.38, 8.95], [4.63, 1.97, 0.76], [6.06, 3.71, 7.36], [10.39, 10.72, 2.57], [3.27, 3.57, 2.15], [1.94, 7.33, 5.41], [1.84, 10.51, 3.41], [3.47, 11.06, 9.09], [2.76, 8.98, 7.39], [0.44, 3.74, 3.02], [8.39, 4.3, 2.6], [7.69, 7.0, 3.68], [2.29, 10.37, 0.18], [10.97, 3.49, 8.73], [4.37, 5.19, 5.81], [6.18, 3.8, 1.53], [6.85, 1.17, 6.41], [7.5, 0.35, 9.16], [3.06, 2.36, 7.45], [10.0, 1.1, 10.36], [1.63, 7.92, 10.35], [10.06, 5.61, 4.25], [9.69, 0.09, 7.49], [3.68, 3.32, 10.06], [9.1, 7.25, 10.81], [9.68, 3.69, 11.11], [4.51, 8.41, 5.57], [5.46, 10.59, 0.21], [7.22, 2.98, 10.47], [4.05, 11.19, 5.54], [11.2, 8.13, 3.94], [4.77, 2.59, 4.48], [9.52, 10.84, 4.94], [2.38, 5.5, 3.56], [9.56, 7.73, 2.05], [9.96, 9.42, 0.08], [8.11, 4.98, 6.18], [3.81, 8.25, 0.89], [0.21, 10.21, 8.96], [9.08, 8.94, 8.31], [4.44, 8.55, 9.54], [0.3, 7.94, 7.64], [1.23, 8.59, 1.77], [8.82, 5.32, 8.76], [6.16, 6.57, 7.27], [1.6, 1.5, 9.67], [0.66, 6.25, 1.86], [6.93, 7.49, 1.2], [4.05, 10.75, 2.44], [6.28, 4.93, 4.3], [7.81, 9.95, 2.0], [7.87, 5.23, 0.42], [7.29, 1.33, 1.4], [5.91, 9.6, 7.64]], "W": [[3.33, 1.82, 9.04], [0.19, 10.94, 4.07], [9.45, 7.25, 3.97], [2.88, 9.56, 1.64], [9.3, 5.46, 10.45], [6.26, 5.09, 6.26], [8.18, 8.7, 0.75]], "Zr": [[2.94, 9.48, 5.31], [8.58, 0.47, 2.89], [9.84, 3.4, 3.72], [7.01, 2.26, 8.68], [5.66, 10.5, 9.34], [4.24, 4.55, 3.91]]}}, "density": {"method": "The volume that VASP's r²SCAN+rVV10 gave after the learned potential's quench.", "known_error": "It was 4% from the measured density (root mean square) in 45 oxide glasses and dense films.", "g_per_cm3": 6.28}, "thermal_conductivity": {"method": "Calculated by the harmonic theory of Allen and Feldman, in r²SCAN+rVV10 without spin, by our plane-wave PAW DFT code. That relaxed the cell's atoms again at its volume, to 0.003 eV/Å, and found its force constants by perturbation theory, at 500 eV and Γ. They were interpolated to 4×4×4 wavevectors, with the long-ranged forces of the Born charges. A mode's diffusivity sums its couplings to the others by the heat flux, and we gave that sum's delta function a Gaussian's standard deviation of 1.1 meV, which is four spacings of the lower half of the modes. The modes have Bose–Einstein statistics, and the structure is frozen at every temperature. Anharmonicity, the long free paths of sound waves, any electrons' heat and a film's interfaces are left out.", "known_error": "It usually reads low, and it failed its check on films. For about 55 bulk oxide glasses at room temperature, it gave a median 0.8 of the measured value, and 0.65 to 1.1 for eight in ten. About a quarter of those were measured as diffusivities, which we multiplied by our own heat capacities. For 19 oxide and nitride films the median was 0.8 too, but that range was 0.5 to 1.6, and it predicted the changes between one laboratory's films no better than assuming none. In–Zn and In–Ga–Zn oxides read 0.45 to 0.75, and no oxide of Hf or Zr could be checked. Other temperatures are nearly unchecked, and the cold values can be much lower still, as Si₃N₄'s was at 100 K.", "at_300_k_w_per_m_k": 0.668, "along_x_y_and_z_at_300_k_w_per_m_k": [0.656, 0.679, 0.668], "by_temperature_w_per_m_k": {"100 K": 0.341, "150 K": 0.462, "200 K": 0.551, "250 K": 0.617, "300 K": 0.668, "400 K": 0.734, "500 K": 0.772, "600 K": 0.796}}, "dielectric_response": {"method": "Perturbation theory in r²SCAN+rVV10 by our DFT code, on a shifted 2×2×2 mesh, with the ions' part from the harmonic modes at Γ. One soft mode can dominate that part in a cell.", "known_error": "These weren't themselves checked against measurements. In 356 oxide cells both constants were a median 2% above those of a method in VASP, whose static constant erred by about 25% against measured oxides. That one was 1.6 to 1.8 times too high for five of nine films with much La or Zr, and only 0.4 to 0.6 of the four highest measured constants, those of Nb₂O₅, SrTa₂O₆, LaLuO₃ and a bismuth borate.", "electronic_dielectric_constant": 4.24, "static_dielectric_constant": 17.9, "mean_born_charges_e": {"Hf": 5.3, "Nb": 5.72, "O": -2.33, "W": 5.69, "Zr": 5.4}}, "run_times": ["r²SCAN+rVV10 relaxation, perturbation theory with a field and Allen–Feldman sums in our DFT code (101 atoms): 654 s on 16 vCPUs (AMD EPYC)."]}